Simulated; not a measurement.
{"formula": "MnNiPdAl", "space_group": "I-4m2", "property": "magnetic ground state among collinear orders", "method": {"name": "r²SCAN", "program": "dft", "known_error": "On metals of V to Ni other than oxides and halides in our tests, it told rightly whether a magnet has a net moment or is an antiferromagnet in 82 of 96, made strong magnets' net moments 14% too large on average, and gave moments to 13 of 22 that have no magnetic order. Its competing phases and elements may have used any of our builds. Put on one zero, their energies agreed within 0.13 meV per atom in nine of ten, but about one magnetic run in fifty ended in another state."}, "notes": ["The moments are spins alone, and a site's is that within a sphere whose radius is about 0.4 of its atom's shortest bond.", "Moments that are too large can reverse the polarisation's sign, as they do in iron.", "In our tests r²SCAN made most magnetic metals' net moments too large, a few by over half. A weak moment can be several times too large, and even a large one may not be real."], "caution": "Some of these results are doubtful; see the notes after them.", "structure": {"cell": {"a": 4.023, "c": 6.589}, "sites": [["Mn", "2a", 0, 0, 0], ["Ni", "2c", 0, 0.5, 0.25], ["Pd", "2d", 0, 0.5, 0.75], ["Al", "2b", 0, 0, 0.5]], "relaxed_in": "r²SCAN", "starting_structure": "a calculated one from the Alexandria database"}, "values": {"magnetic_order": "ferromagnetic", "kind_of_order_is_decided_in_this_method": true, "net_moment_μB_per_formula_unit": 4.65, "magnetisation_T": 1.02, "site_moments_μB": {"Mn": 3.85, "Ni": 0.61, "Pd": 0.24, "Al": -0.05}, "spin_polarisation_at_fermi_level_percent": -10, "list_of_orders": [{"order": "parallel spins", "energy_meV_per_magnetic_atom": 0}, {"order": "spins opposed in none of the Mn–Mn pairs at 4.04 Å, half at 4.34 Å and all at 6.52 Å", "energy_meV_per_magnetic_atom": 28}, {"order": "spins opposed in 1/4 of the Mn–Mn pairs at 4.04 Å, 1/4 at 4.34 Å and half at 6.52 Å", "energy_meV_per_magnetic_atom": 38}, {"order": "spins opposed in half of the Mn–Mn pairs at 4.04 Å, half at 4.34 Å and all at 6.52 Å", "energy_meV_per_magnetic_atom": 50}, {"order": "spins opposed in all of the Mn–Mn pairs at 4.04 Å, half at 4.34 Å and none at 6.52 Å", "energy_meV_per_magnetic_atom": 65}]}, "ground_state": {"method": "r²SCAN", "program": "dft", "energy_above_hull_meV_per_atom": 58}, "notes_on_the_results": {"notes": ["By their coarse meshes of k-points, the list's energies can be several meV off.", "The polarisation is averaged over about 0.1 eV, and is negative since it favours the minority spin.", "This is the lowest state found from nine collinear starts. The list's distances and energies, per Mn or Ni atom, are from rougher runs with fewer k-points, on the structure relaxed from parallel spins. One opposed order ends in a cell of another shape, which differs from this one by a strain of up to 10%, and lies 40 meV per Mn or Ni atom above this state. That isn't a coupling of the spins. An order that turns over less often, as with two layers up and two down, or unevenly, as with one spin in four, lies closer to parallel spins, at +28 meV per Mn or Ni atom in the rougher runs, but isn't counted as the best other state. At least one more order whose period is longer than the shortest in its direction lies closer too, and isn't counted either. The list leaves out further states, from +60 up."]}}